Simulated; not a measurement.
{"formula": "Cu2Ga", "space_group": "P-62m", "property": "plasma frequency and Fermi velocity", "method": {"name": "r²SCAN", "program": "The DFT code and BoltzTraP2 26.3.1", "known_error": "In our tests on 28 metals, its plasma frequencies missed the measured ones by 13% in the median and were mostly too high, most of all in the magnets Fe and FeSn, at 1.7 and 2.6 times the measured."}, "notes": ["BoltzTraP2 interpolated the bands from 1000 irreducible k-points. The sums over the Fermi surface are at 300 K, without spin–orbit coupling. The plasma frequency is Drude's, unscreened. All electrons are taken to have one mean free path λ, which isn't calculated. Correlations that make electrons heavier are left out."], "values": {"plasma_frequency_eV": 7.08, "rms_fermi_velocity_1e5_m_per_s": 9.57, "resistivity_times_mean_free_path_1e-16_ohm_m2": 10.5, "lowest_plasma_frequency_eV": 5.88, "highest_plasma_frequency_eV": 7.6, "resistivity_times_mean_free_path_along_best_axis_1e-16_ohm_m2": 9.21, "resistivity_times_mean_free_path_along_worst_axis_1e-16_ohm_m2": 14.7}, "structure": {"cell": {"a": 7.045, "c": 2.63}, "sites": [["Cu", "3f", 0.3621, 0, 0], ["Cu", "3g", 0.6947, 0, 0.5], ["Ga", "1a", 0, 0, 0], ["Ga", "2d", "1/3", "2/3", 0.5]], "relaxed_in": "r²SCAN", "starting_structure": "a calculated one from the Alexandria database"}, "ground_state": {"method": "r²SCAN", "program": "dft", "energy_above_hull_meV_per_atom": 34, "magnetic_order": "none"}, "notes_on_the_results": {"notes": ["The plasma frequency is 7.60 eV in the ab plane and 5.88 along c, with a root mean square of 7.08. On their own k-mesh, these sums have 0.26 states per eV and atom at the Fermi level.", "The resistivity times λ is 9.21 × 10⁻¹⁶ Ω m² in the ab plane and 14.7 along c, with a harmonic mean of 10.5."]}, "run_times": {"this_property": ["r²SCAN single point with band energies, 2 runs (9 atoms, 540 k-points): 28 s (bands at 80 k-points) and 40 s (bands at 182 k-points) on 4 vCPUs (AMD EPYC).", "r²SCAN single point with band energies, 5 runs (9 atoms, 540 k-points): from 18 s (bands at 378 k-points) to 42 s (bands at 1,000 k-points) on 16 vCPUs (AMD EPYC), summing to 2.0 min.", "BoltzTraP2, band interpolation and Boltzmann transport, 4 runs (9 atoms): from 11 s (6 bands, 378 irreducible k-points) to 23 s (6 bands, 1,000 irreducible k-points) on 4 vCPUs (AMD EPYC), summing to 62 s.", "Together these used 41 vCPU-minutes."]}}